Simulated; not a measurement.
{"formula": "MgNiRh2N", "space_group": "P4/mmm", "property": "a calculation that gave no result", "of": {"calculation": "the spins' linear response", "settings": {"transition": "Curie", "functional": "r2SCAN"}}, "method": {"name": "the spins' linear response, for the crystal as relaxed in r²SCAN", "program": "dft"}, "caution": "The crystal's structure or ground state is in some doubt; see the notes after the results.", "structure": {"cell": {"a": 4.077, "c": 3.711}, "sites": [["Mg", "1a", 0, 0, 0], ["Ni", "1c", 0.5, 0.5, 0], ["Rh", "2e", 0, 0.5, 0.5], ["N", "1d", 0.5, 0.5, 0.5]], "relaxed_in": "r²SCAN", "starting_structure": "a calculated one from the Alexandria database"}, "ground_state": {"method": "r²SCAN", "program": "dft", "energy_above_hull_meV_per_atom": 99, "magnetic_order": "ferromagnetic", "kind_of_order_is_decided_in_this_method": false}, "notes_on_the_results": {"notes": ["The calculation in r²SCAN gave no ordering temperature. The order doesn't hold on the finer mesh, since some of its spins turn over, so there are no values.", "The remaining notes are on the crystal's structure and ground state.", "The magnetic order is undecided, since the lowest states are too close to rank with confidence. DFT often gives a metal weak moments that the real one lacks, so this one's may not be real."]}, "run_times": {"this_calculation": ["r²SCAN single point (5 atoms, 250 k-points, spin-polarised, light settings): 4 s on 4 vCPUs (AMD EPYC).", "r²SCAN single point with exchange couplings (5 atoms, 1,458 k-points, spin-polarised): 13 min on 16 vCPUs (Intel Xeon).", "Together these used 3.5 vCPU-hours."]}}